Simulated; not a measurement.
{"formula": "HfNiSn", "space_group": "F-43m", "property": "relaxed structure and ground state", "method": {"name": "PBEsol", "program": "dft", "in_general": "The crystal is relaxed with density functional theory in a plane-wave PAW code, using PBEsol, a GGA functional, with spin. DFT starts from a learned potential's guess (PET-MAD or PET-OMat) where that lies near the starting structure, and from the starting structure too where the guess goes far. A few collinear magnetic orders are tried wherever a moment survives, and the relaxation keeps the starting symmetry unless such an order lowers it. All this is at 0 K, for perfectly ordered crystals, without zero-point energy, spin–orbit coupling, a Hubbard U or long-range dispersion forces."}, "structure": {"cell": {"a": 6.041}, "sites": [["Hf", "4a", 0, 0, 0], ["Ni", "4c", 0.25, 0.25, 0.25], ["Sn", "4b", 0.5, 0.5, 0.5]], "relaxed_in": "PBEsol", "starting_structure": "a calculated one from the Materials Project", "before_relaxation": {"space_group": "F-43m", "cell": {"a": 6.069}, "sites": [["Hf", "4a", 0, 0, 0], ["Ni", "4c", 0.25, 0.25, 0.25], ["Sn", "4b", 0.5, 0.5, 0.5]]}}, "values": {"volume_Å3_per_atom": 18.37, "density_g_per_cm3": 10.72, "formation_energy_eV_per_atom": -0.674, "band_gap_eV": 0.41, "least_direct_gap_eV": 1.1, "magnetic_order": "none"}, "notes_on_the_results": {"notes": ["Relaxed HfNiSn: space group F-43m, 3 atoms in the primitive cell, 18.37 Å³ per atom, 10.72 g/cm³", "Neighbours: Hf has 4 Ni at 2.62 Å and 6 Sn at 3.02 Å. Ni has 4 Sn at 2.62 Å and 4 Hf at 2.62 Å. Sn has 4 Ni at 2.62 Å and 6 Hf at 3.02 Å.", "Formation energy: −0.674 eV per atom, from hcp Hf (space group P6_3/mmc), ferromagnetic fcc Ni (space group Fm-3m) and white Sn (space group I4_1/amd; PBEsol puts this form 26 meV per atom lower than grey Sn).", "Magnetism: no moments survive from a start with parallel spins.", "Band gap (PBEsol): 0.41 eV, indirect, from Γ to X. The least direct gap is 1.10 eV, at X."]}, "run_times": {"this_calculation": ["PBEsol single point, 3 runs (3 atoms): from 1 s (9×9×9 k-mesh) to 5 s (6×6×6 k-mesh, spin-polarised) on 4 vCPUs, summing to 8 s.", "PBEsol relaxation (3 atoms, 7×7×7 k-mesh, 5 steps): 9 s on 4 vCPUs (AMD EPYC).", "PBEsol single point with band energies, 2 runs (3 atoms, 432 k-points): 1 s (bands at 6 k-points) and 3 s (bands at 84 k-points) on 4 vCPUs (AMD EPYC).", "Together these used 84 vCPU-seconds."]}}